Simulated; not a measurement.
{"material": "PdIn on AlGaN₂(0001)", "family": "contacts to nitride semiconductors", "design": {"semiconductor": "AlGaN2", "face": "(0001)", "contact": "PdIn"}, "name": "PdIn on AlGaN₂(0001)", "semiconductor": "AlGaN2", "semiconductor_face": "(0001)", "contact": "PdIn", "contact_structure": "CsCl type", "contact_space_group": "Pm-3m", "spin": "none, so any magnetic order is left out", "terminating_element": null, "segregated_element": null, "method": "Periodic cells of alternating semiconductor and contact, each with two interfaces and its own orientation of the contact, which takes the strain. The learned potential PET-MAD chose each cell's endings and arrangement. Our DFT code then relaxed all but the semiconductor's middle in r²SCAN (PAW, 480 eV). A barrier joins r²SCAN's Fermi level to the bulk's HSE06 band edges through the electrostatic potential in that middle, with spin–orbit coupling in the valence edge. It is the named face's, and the interface energy is the mean of that face's and the opposite one's. The interface energy is against the bulk semiconductor and the strained contact, whose strain energy is the learned potential's, at the chemical potentials given, which are in the middle of any range that is left free, and against the pure element for any added atoms. That with no reservoir has each cell at the potentials that favour it least, of those that the two crystals allow with the difference between the two mixed elements held as given. A relaxation has settled once its forces are under 0.12 eV/Å and the next step promises under 0.03 eV, or once they are under 0.35 eV/Å and two steps have gained under 0.03 eV.", "check_against_measurements": {"summary": "This method failed its comparison with measurements on such contacts. Against published electron barriers of 13 contacts on GaN and AlN, it was 1.16 eV off (root mean square), though studies of n-type and p-type layers differ by more than that among themselves. Within one study, the difference between two contacts was 1.00 eV off, which is worse than the 0.42 eV of predicting none. AlGaN₂, BN, most compounds and interface energies are unchecked. That comparison came before the search was made to favour stoichiometric faces, and a rerun of most of its cases was still worse than predicting none. The calculated gaps of GaN and AlN are 3.15 and 5.61 eV, against a measured 3.43 (Liu et al., MRS Proceedings) and 6.02 (Physical Review B 82, 075208, 2010). So these values are this method's, and aren't known to be a real contact's.", "properties": {}}, "notes": ["across this face the ordered alloy is a stack of pure planes, and each face is tried with only three of its four endings, so which parent compound's layer the contact meets, and a surplus of up to a plane, needn't be a preference", "on this polar face the barrier is rough, as the potential's slope in the semiconductor's middle is followed in a straight line to the face", "every interface is clean and at 0 K; the search lets the outer 3 to 4 Å of each crystal mix, which for a reactive metal can take up most or all of the contact, as that may be only 11 Å thick", "the search is short and can miss the lowest arrangement, and the barriers have no image lowering or band bending", "the k-mesh is shifted to leave out the zone's centre, so states at a band's very edge aren't sampled; a negative barrier means that the Fermi level lies in the band, and its size is rough", "VASP supplied the band edges' small steps from the k-mesh to the true extrema, and the spin–orbit shift", "the two mixed elements' chemical potentials differ as the energies of formation of AlN and GaN do, or as nearly as the contact allows", "in choosing the cells, any more or less N than a stoichiometric face has was priced at whichever end of the semiconductor's range of chemical potentials favours it least", "AlGaN₂ is an ordered crystal, which stands for the alloy with equal parts", "the search could add or remove outer atoms, so the element that meets the contact needn't be the one that usually ends this face"], "electron_barrier_eV": 1.74, "hole_barrier_eV": 2.44, "hse06_band_gap_eV": 4.18, "interface_energy_J_per_m2": 1.55, "interface_energy_with_no_reservoir_J_per_m2": 1.57, "values_are": "means over the cells", "cells_without_a_result": 0, "barrier_standard_error_eV": 0.16, "barrier_standard_error_is": "from the 0.27 eV by which such a contact's cells usually scatter", "chemical_potentials_against_the_elements_eV": {"Al": -2.6, "Ga": -0.65, "N": -0.65, "Pd": -0.57, "In": -0.57}, "cells": [{"contact_face": "(110)", "contact_strains_percent": [5.3, -5.7], "area_angstrom2": 60.0, "formula": "Al28Ga35In24N63Pd23", "electron_barrier_eV": 1.75, "hole_barrier_eV": 2.43, "interface_energy_J_per_m2": 1.51, "rough_electron_barrier_at_the_opposite_face_eV": 2.38, "k_mesh": [6, 2, 1], "largest_force_eV_per_angstrom": 0.11, "relaxation_settled": true, "thickest_mixed_layer_angstrom": 0.0, "contact_atoms": 47, "contact_atoms_over_3.6_angstrom_from_the_semiconductors": 32, "structure_from_the_learned_potential": {"lattice_angstrom": [[0.0, 5.448, 0.0], [-11.009, -2.724, 0.0], [-2.355, 0.793, 37.251]], "species": ["In", "In", "Pd", "In", "In", "Pd", "Pd", "Pd", "Pd", "Pd", "Pd", "In", "In", "In", "In", "N", "N", "N", "N", "N", "N", "N", "Ga", "Ga", "Ga", "Ga", "Ga", "Ga", "Ga", "N", "N", "N", "N", "N", "N", "N", "Al", "Al", "Al", "Al", "Al", "Al", "Al", "N", "N", "N", "N", "N", "N", "N", "Ga", "Ga", "Ga", "Ga", "Ga", "Ga", "Ga", "N", "N", "N", "N", "N", "N", "N", "Al", "Al", "Al", "Al", "Al", "Al", "Al", "N", "N", "N", "N", "N", "N", "N", "Ga", "Ga", "Ga", "Ga", "Ga", "Ga", "Ga", "N", "N", "N", "N", "N", "N", "N", "Al", "Al", "Al", "Al", "Al", "Al", "Al", "N", "N", "N", "N", "N", "N", "N", "Ga", "Ga", "Ga", "Ga", "Ga", "Ga", "Ga", "N", "N", "N", "N", "N", "N", "N", "Al", "Al", "Al", "Al", "Al", "Al", "Al", "N", "N", "N", "N", "N", "N", "N", "Ga", "Ga", "Ga", "Ga", "Ga", "Ga", "Ga", "Pd", "Pd", "In", "In", "In", "In", "Pd", "Pd", "Pd", "Pd", "Pd", "Pd", "In", "In", "In", "In", "Pd", "Pd", "Pd", "Pd", "In", "In", "In", "In", "Pd", "Pd", "Pd", "Pd", "In", "In", "In", "In"], "cartesian_positions_angstrom": [[-1.289, 1.696, -14.901], [-9.505, 1.388, -14.968], [-6.755, 0.993, -15.137], [-6.775, 3.692, -14.926], [-4.181, -0.093, -14.887], [-1.322, 4.43, -14.825], [-3.838, 2.618, -14.778], [-9.561, -1.352, -14.869], [-8.07, 2.616, -12.768], [-2.794, 0.423, -12.704], [-6.129, -0.186, -12.693], [-10.932, -2.658, -12.643], [-2.214, 3.202, -12.522], [-8.796, -0.103, -12.535], [-5.286, 2.391, -12.538], [-3.121, 0.013, -10.545], [-7.866, 2.696, -10.541], [-1.608, 2.774, -10.496], [-11.002, -2.71, -10.494], [-6.286, -0.03, -10.526], [-9.411, -0.012, -10.478], [-4.748, 2.699, -10.468], [-4.701, -0.903, -9.916], [-0.01, 1.85, -9.891], [-9.414, 1.82, -9.859], [-3.168, 1.796, -9.846], [-7.823, -0.963, -9.836], [-1.581, 4.587, -9.818], [-6.333, 1.771, -9.832], [-0.006, 1.825, -7.922], [-4.71, -0.908, -7.916], [-9.439, 1.816, -7.895], [-3.146, 1.816, -7.889], [-1.569, 4.549, -7.877], [-7.858, -0.921, -7.882], [-6.299, 1.805, -7.879], [-4.722, 2.729, -7.331], [-9.436, -0.002, -7.33], [-11.005, -2.714, -7.321], [-1.574, 2.726, -7.321], [-6.281, -0.012, -7.317], [-3.153, 0.0, -7.314], [-7.866, 2.715, -7.305], [-9.439, -0.001, -5.434], [-6.29, -0.004, -5.424], [-7.866, 2.721, -5.417], [-3.148, 0.001, -5.423], [-4.72, 2.725, -5.433], [0.0, 0.005, -5.429], [-1.572, 2.725, -5.429], [-11.009, -0.906, -4.759], [-7.866, -0.908, -4.761], [-9.439, 1.814, -4.76], [-4.719, -0.91, -4.758], [-6.289, 1.814, -4.761], [-1.573, 4.542, -4.762], [-3.147, 1.818, -4.762], [-11.009, -0.908, -2.798], [-7.864, -0.908, -2.798], [-9.436, 1.816, -2.798], [-4.718, -0.908, -2.798], [-6.291, 1.816, -2.798], [-1.573, 4.54, -2.798], [-3.145, 1.816, -2.798], [-9.436, 0.0, -2.226], [-6.291, 0.0, -2.226], [-7.864, 2.724, -2.226], [-3.145, 0.0, -2.226], [-4.718, 2.724, -2.226], [0.0, 0.0, -2.226], [-1.573, 2.724, -2.226], [-9.436, 0.0, -0.334], [-6.291, 0.0, -0.334], [-7.864, 2.724, -0.334], [-3.145, 0.0, -0.334], [-4.718, 2.724, -0.334], [0.0, 0.0, -0.334], [-1.573, 2.724, -0.334], [-11.009, -0.908, 0.334], [-7.864, -0.908, 0.334], [-9.436, 1.816, 0.334], [-4.718, -0.908, 0.334], [-6.291, 1.816, 0.334], [-1.573, 4.54, 0.334], [-3.145, 1.816, 0.334], [-11.009, -0.908, 2.3], [-7.864, -0.908, 2.3], [-9.436, 1.816, 2.3], [-4.718, -0.908, 2.3], [-6.291, 1.816, 2.3], [-1.573, 4.54, 2.3], [-3.145, 1.816, 2.3], [-9.436, 0.0, 2.872], [-6.291, 0.0, 2.872], [-7.864, 2.724, 2.872], [-3.145, 0.0, 2.872], [-4.718, 2.724, 2.872], [0.0, 0.0, 2.872], [-1.573, 2.724, 2.872], [-9.44, -0.0, 4.77], [-6.296, 0.004, 4.77], [-7.869, 2.728, 4.773], [-3.142, -0.002, 4.772], [-4.719, 2.725, 4.767], [-0.001, 0.001, 4.774], [-1.569, 2.724, 4.776], [-11.005, -0.91, 5.434], [-7.868, -0.903, 5.428], [-9.44, 1.813, 5.429], [-4.722, -0.905, 5.413], [-6.294, 1.822, 5.42], [-1.568, 4.54, 5.431], [-3.146, 1.818, 5.416], [-4.722, -0.901, 7.379], [-3.147, 1.816, 7.387], [-9.442, 1.806, 7.4], [-11.003, -0.913, 7.414], [-7.866, -0.901, 7.405], [-6.29, 1.829, 7.393], [-1.567, 4.537, 7.418], [-6.288, 0.014, 7.941], [-7.878, 2.724, 7.943], [-3.155, -0.0, 7.931], [-1.574, 2.709, 7.946], [-4.712, 2.739, 7.942], [-10.994, -2.726, 7.979], [-9.436, 0.001, 7.99], [-6.279, 0.05, 9.847], [-7.898, 2.723, 9.835], [-3.161, -0.015, 9.84], [-4.698, 2.754, 9.847], [-1.595, 2.695, 9.862], [-9.43, -0.013, 9.913], [-10.992, -2.728, 9.901], [-1.585, 4.52, 10.418], [-6.294, 1.898, 10.464], [-7.81, -0.921, 10.499], [-3.167, 1.774, 10.535], [-0.021, 1.821, 10.595], [-4.745, -0.889, 10.593], [-9.423, 1.8, 10.656], [-6.345, -1.673, 12.764], [-3.85, 0.14, 12.896], [-0.95, 5.032, 13.114], [-6.516, 1.032, 13.1], [-3.621, 2.876, 13.115], [-9.127, -1.194, 13.103], [-0.745, 2.295, 13.082], [-9.292, 1.55, 13.234], [-2.293, 3.896, 15.444], [-7.761, -0.022, 15.416], [-5.053, 1.949, 15.435], [-10.618, -2.274, 15.512], [-5.044, -0.785, 15.297], [-2.323, 1.179, 15.4], [-7.803, 2.692, 15.397], [-10.578, 0.463, 15.474], [-3.728, 0.145, 17.684], [-0.942, 2.125, 17.814], [-6.372, 3.72, 17.626], [-9.181, 1.628, 17.723], [-3.666, 2.876, 17.755], [-0.969, 4.862, 17.769], [-6.419, 0.974, 17.696], [-9.161, -1.112, 17.701], [-2.361, 3.71, 20.198], [-10.454, -2.123, 20.037], [-5.039, 1.785, 20.033], [-7.815, 0.002, 19.916], [-2.304, 0.997, 20.029], [-10.567, 0.578, 20.002], [-5.074, -0.92, 20.046], [-7.688, 2.722, 19.996]]}, "structure_relaxed_in_r2scan": {"lattice_angstrom": [[0.0, 5.448, 0.0], [-11.009, -2.724, 0.0], [-2.368, 0.814, 37.304]], "species": ["In", "In", "Pd", "In", "In", "Pd", "Pd", "Pd", "Pd", "Pd", "Pd", "In", "In", "In", "In", "N", "N", "N", "N", "N", "N", "N", "Ga", "Ga", "Ga", "Ga", "Ga", "Ga", "Ga", "N", "N", "N", "N", "N", "N", "N", "Al", "Al", "Al", "Al", "Al", "Al", "Al", "N", "N", "N", "N", "N", "N", "N", "Ga", "Ga", "Ga", "Ga", "Ga", "Ga", "Ga", "N", "N", "N", "N", "N", "N", "N", "Al", "Al", "Al", "Al", "Al", "Al", "Al", "N", "N", "N", "N", "N", "N", "N", "Ga", "Ga", "Ga", "Ga", "Ga", "Ga", "Ga", "N", "N", "N", "N", "N", "N", "N", "Al", "Al", "Al", "Al", "Al", "Al", "Al", "N", "N", "N", "N", "N", "N", "N", "Ga", "Ga", "Ga", "Ga", "Ga", "Ga", "Ga", "N", "N", "N", "N", "N", "N", "N", "Al", "Al", "Al", "Al", "Al", "Al", "Al", "N", "N", "N", "N", "N", "N", "N", "Ga", "Ga", "Ga", "Ga", "Ga", "Ga", "Ga", "Pd", "Pd", "In", "In", "In", "In", "Pd", "Pd", "Pd", "Pd", "Pd", "Pd", "In", "In", "In", "In", "Pd", "Pd", "Pd", "Pd", "In", "In", "In", "In", "Pd", "Pd", "Pd", "Pd", "In", "In", "In", "In"], "cartesian_positions_angstrom": [[-1.343, 1.678, -14.932], [-9.47, 1.452, -14.965], [-6.721, 1.014, -15.1], [-6.797, 3.702, -14.93], [-4.167, -0.091, -14.956], [-1.299, 4.421, -14.798], [-3.854, 2.64, -14.777], [-9.643, -1.288, -14.769], [-8.073, 2.657, -12.757], [-2.846, 0.45, -12.731], [-6.037, -0.342, -12.697], [-10.94, -2.627, -12.634], [-2.23, 3.224, -12.513], [-8.714, -0.046, -12.513], [-5.302, 2.272, -12.54], [-3.121, 0.006, -10.536], [-7.865, 2.702, -10.512], [-1.606, 2.775, -10.496], [-11.001, -2.708, -10.494], [-6.289, -0.024, -10.508], [-9.399, -0.003, -10.47], [-4.748, 2.688, -10.477], [-4.705, -0.909, -9.921], [-0.003, 1.854, -9.897], [-9.415, 1.825, -9.852], [-3.166, 1.79, -9.851], [-7.822, -0.961, -9.822], [-1.58, 4.587, -9.818], [-6.333, 1.773, -9.82], [-0.006, 1.826, -7.92], [-4.71, -0.912, -7.912], [-9.442, 1.818, -7.884], [-3.145, 1.815, -7.888], [-1.568, 4.55, -7.873], [-7.859, -0.921, -7.866], [-6.298, 1.804, -7.865], [-4.719, 2.727, -7.326], [-9.437, -0.0, -7.324], [-11.006, -2.712, -7.316], [-1.574, 2.727, -7.32], [-6.28, -0.014, -7.312], [-3.153, -0.001, -7.315], [-7.867, 2.714, -7.298], [-9.438, -0.001, -5.427], [-6.288, -0.006, -5.418], [-7.865, 2.72, -5.411], [-3.147, -0.0, -5.421], [-4.718, 2.724, -5.427], [0.001, 0.006, -5.423], [-1.572, 2.725, -5.425], [-11.009, -0.905, -4.758], [-7.864, -0.909, -4.761], [-9.439, 1.814, -4.759], [-4.717, -0.912, -4.758], [-6.288, 1.812, -4.761], [-1.573, 4.542, -4.763], [-3.146, 1.817, -4.762], [-11.009, -0.908, -2.798], [-7.864, -0.908, -2.798], [-9.436, 1.816, -2.798], [-4.718, -0.908, -2.798], [-6.291, 1.816, -2.798], [-1.573, 4.54, -2.798], [-3.145, 1.816, -2.798], [-9.436, 0.0, -2.226], [-6.291, 0.0, -2.226], [-7.864, 2.724, -2.226], [-3.145, 0.0, -2.226], [-4.718, 2.724, -2.226], [0.0, 0.0, -2.226], [-1.573, 2.724, -2.226], [-9.436, 0.0, -0.334], [-6.291, 0.0, -0.334], [-7.864, 2.724, -0.334], [-3.145, 0.0, -0.334], [-4.718, 2.724, -0.334], [0.0, 0.0, -0.334], [-1.573, 2.724, -0.334], [-11.009, -0.908, 0.334], [-7.864, -0.908, 0.334], [-9.436, 1.816, 0.334], [-4.718, -0.908, 0.334], [-6.291, 1.816, 0.334], [-1.573, 4.54, 0.334], [-3.145, 1.816, 0.334], [-11.009, -0.908, 2.3], [-7.864, -0.908, 2.3], [-9.436, 1.816, 2.3], [-4.718, -0.908, 2.3], [-6.291, 1.816, 2.3], [-1.573, 4.54, 2.3], [-3.145, 1.816, 2.3], [-9.436, 0.0, 2.872], [-6.291, 0.0, 2.872], [-7.864, 2.724, 2.872], [-3.145, 0.0, 2.872], [-4.718, 2.724, 2.872], [0.0, 0.0, 2.872], [-1.573, 2.724, 2.872], [-9.441, 0.002, 4.769], [-6.296, 0.005, 4.767], [-7.87, 2.729, 4.77], [-3.144, 0.002, 4.77], [-4.719, 2.727, 4.765], [-0.003, 0.004, 4.772], [-1.571, 2.728, 4.773], [-11.008, -0.906, 5.433], [-7.869, -0.902, 5.427], [-9.442, 1.816, 5.427], [-4.722, -0.903, 5.414], [-6.295, 1.823, 5.418], [-1.571, 4.543, 5.432], [-3.146, 1.821, 5.419], [-4.726, -0.896, 7.375], [-3.15, 1.825, 7.386], [-9.447, 1.816, 7.394], [-11.009, -0.905, 7.407], [-7.87, -0.895, 7.397], [-6.296, 1.833, 7.382], [-1.574, 4.545, 7.409], [-6.292, 0.019, 7.945], [-7.878, 2.73, 7.946], [-3.161, 0.008, 7.941], [-1.577, 2.721, 7.96], [-4.722, 2.743, 7.945], [-11.004, -2.718, 7.981], [-9.441, 0.008, 7.985], [-6.283, 0.053, 9.839], [-7.898, 2.73, 9.832], [-3.17, 0.003, 9.839], [-4.714, 2.758, 9.84], [-1.591, 2.714, 9.869], [-9.434, 0.002, 9.898], [-11.001, -2.715, 9.891], [-1.598, 4.544, 10.469], [-6.304, 1.893, 10.505], [-7.817, -0.909, 10.514], [-3.174, 1.802, 10.531], [-0.012, 1.832, 10.601], [-4.751, -0.886, 10.607], [-9.433, 1.816, 10.63], [-6.317, -1.684, 12.724], [-3.775, 0.03, 12.9], [-0.948, 4.926, 13.124], [-6.432, 1.008, 13.123], [-3.618, 2.78, 13.131], [-9.076, -1.245, 13.073], [-0.686, 2.185, 13.096], [-9.272, 1.504, 13.215], [-2.298, 3.855, 15.426], [-7.788, -0.126, 15.4], [-5.022, 1.913, 15.49], [-10.53, -2.252, 15.49], [-5.028, -0.816, 15.308], [-2.286, 1.14, 15.423], [-7.763, 2.599, 15.424], [-10.583, 0.468, 15.477], [-3.726, 0.147, 17.732], [-0.85, 2.205, 17.838], [-6.32, 3.651, 17.675], [-9.242, 1.533, 17.726], [-3.596, 2.885, 17.785], [-0.978, 4.929, 17.764], [-6.445, 0.905, 17.724], [-9.117, -1.19, 17.716], [-2.343, 3.765, 20.314], [-10.445, -2.069, 20.091], [-5.053, 1.83, 20.015], [-7.863, -0.069, 19.996], [-2.286, 1.051, 20.033], [-10.582, 0.632, 20.056], [-5.062, -0.887, 20.077], [-7.702, 2.67, 20.01]]}}, {"contact_face": "(111)", "contact_strains_percent": [4.0, 4.0], "area_angstrom2": 60.0, "formula": "Al28Ga35In21N63Pd21", "electron_barrier_eV": 1.84, "hole_barrier_eV": 2.34, "interface_energy_J_per_m2": 1.56, "rough_electron_barrier_at_the_opposite_face_eV": 2.51, "k_mesh": [4, 4, 1], "largest_force_eV_per_angstrom": 0.08, "relaxation_settled": true, "thickest_mixed_layer_angstrom": 0.0, "contact_atoms": 42, "contact_atoms_over_3.6_angstrom_from_the_semiconductors": 27, "structure_from_the_learned_potential": {"lattice_angstrom": [[-1.573, 8.172, 0.0], [-6.291, -5.448, 0.0], [0.772, -0.196, 36.47]], "species": ["Pd", "Pd", "Pd", "In", "Pd", "In", "Pd", "Pd", "In", "In", "In", "In", "N", "N", "N", "N", "N", "N", "N", "Ga", "Ga", "Ga", "Ga", "Ga", "Ga", "Ga", "N", "N", "N", "N", "N", "N", "N", "Al", "Al", "Al", "Al", "Al", "Al", "Al", "N", "N", "N", "N", "N", "N", "N", "Ga", "Ga", "Ga", "Ga", "Ga", "Ga", "Ga", "N", "N", "N", "N", "N", "N", "N", "Al", "Al", "Al", "Al", "Al", "Al", "Al", "N", "N", "N", "N", "N", "N", "N", "Ga", "Ga", "Ga", "Ga", "Ga", "Ga", "Ga", "N", "N", "N", "N", "N", "N", "N", "Al", "Al", "Al", "Al", "Al", "Al", "Al", "N", "N", "N", "N", "N", "N", "N", "Ga", "Ga", "Ga", "Ga", "Ga", "Ga", "Ga", "N", "N", "N", "N", "N", "N", "N", "Al", "Al", "Al", "Al", "Al", "Al", "Al", "N", "N", "N", "N", "N", "N", "N", "Ga", "Ga", "Ga", "Ga", "Ga", "Ga", "Ga", "Pd", "Pd", "Pd", "Pd", "Pd", "In", "In", "In", "Pd", "In", "In", "In", "Pd", "Pd", "Pd", "In", "In", "In", "Pd", "Pd", "Pd", "In", "In", "In", "Pd", "Pd", "Pd", "In", "In", "In"], "cartesian_positions_angstrom": [[-1.754, -0.981, -14.772], [-6.908, -1.162, -15.022], [-5.641, 3.969, -14.77], [-6.916, -3.966, -14.755], [-4.568, 0.864, -14.415], [-3.065, 5.419, -12.743], [-1.428, 7.967, -12.753], [-1.711, 2.928, -12.724], [-5.146, -2.958, -12.604], [-4.676, 2.747, -12.576], [-6.352, -0.013, -12.636], [-2.71, 0.243, -12.587], [-1.554, 8.158, -10.547], [-4.738, -2.722, -10.5], [-1.592, 2.724, -10.544], [-4.72, 2.728, -10.442], [-3.118, 0.003, -10.488], [-6.286, -0.004, -10.479], [-3.16, 5.448, -10.519], [-6.333, -3.658, -9.868], [-4.723, 4.558, -9.845], [-1.534, -0.915, -9.859], [-4.702, -0.904, -9.866], [-6.31, 1.821, -9.843], [-1.585, 4.52, -9.864], [-3.129, 1.829, -9.83], [-6.298, -3.635, -7.901], [-4.713, -0.909, -7.907], [-4.72, 4.545, -7.892], [-6.292, 1.814, -7.884], [-3.144, 1.815, -7.881], [-1.567, -0.91, -7.895], [-1.575, 4.537, -7.898], [-3.143, 5.448, -7.317], [-4.724, -2.724, -7.324], [0.0, -0.0, -7.313], [-6.29, -0.003, -7.324], [-1.572, 2.725, -7.312], [-3.142, -0.004, -7.319], [-4.72, 2.725, -7.317], [-4.721, -2.723, -5.43], [-6.292, -0.002, -5.43], [-3.146, -0.001, -5.427], [-4.719, 2.726, -5.426], [-0.002, 0.001, -5.422], [-1.572, 2.725, -5.422], [-3.146, 5.448, -5.426], [-6.291, -3.632, -4.757], [-1.572, 4.541, -4.759], [-4.719, -0.907, -4.76], [-6.291, 1.815, -4.76], [-1.574, -0.908, -4.758], [-3.146, 1.816, -4.76], [-4.72, 4.541, -4.76], [-6.291, -3.632, -2.798], [-1.573, 4.54, -2.798], [-4.718, -0.908, -2.798], [-6.291, 1.816, -2.798], [-1.573, -0.908, -2.798], [-3.145, 1.816, -2.798], [-4.718, 4.54, -2.798], [-4.718, -2.724, -2.226], [-6.291, 0.0, -2.226], [-3.145, 0.0, -2.226], [-4.718, 2.724, -2.226], [0.0, 0.0, -2.226], [-1.573, 2.724, -2.226], [-3.145, 5.448, -2.226], [-4.718, -2.724, -0.334], [-6.291, 0.0, -0.334], [-3.145, 0.0, -0.334], [-4.718, 2.724, -0.334], [0.0, 0.0, -0.334], [-1.573, 2.724, -0.334], [-3.145, 5.448, -0.334], [-6.291, -3.632, 0.334], [-1.573, 4.54, 0.334], [-4.718, -0.908, 0.334], [-6.291, 1.816, 0.334], [-1.573, -0.908, 0.334], [-3.145, 1.816, 0.334], [-4.718, 4.54, 0.334], [-6.291, -3.632, 2.3], [-1.573, 4.54, 2.3], [-4.718, -0.908, 2.3], [-6.291, 1.816, 2.3], [-1.573, -0.908, 2.3], [-3.145, 1.816, 2.3], [-4.718, 4.54, 2.3], [-4.718, -2.724, 2.872], [-6.291, 0.0, 2.872], [-3.145, 0.0, 2.872], [-4.718, 2.724, 2.872], [0.0, 0.0, 2.872], [-1.573, 2.724, 2.872], [-3.145, 5.448, 2.872], [-4.722, -2.722, 4.773], [-6.292, 0.002, 4.774], [-3.146, 0.002, 4.772], [-4.72, 2.723, 4.771], [-0.0, 0.001, 4.771], [-1.574, 2.726, 4.769], [-3.146, 5.446, 4.772], [-6.296, -3.631, 5.424], [-1.571, 4.538, 5.426], [-4.717, -0.904, 5.425], [-6.293, 1.818, 5.428], [-1.572, -0.908, 5.42], [-3.145, 1.82, 5.424], [-4.722, 4.54, 5.42], [-1.569, -0.913, 7.39], [-1.567, 4.536, 7.404], [-3.14, 1.824, 7.397], [-4.728, 4.538, 7.394], [-4.711, -0.902, 7.406], [-6.294, 1.82, 7.407], [-6.301, -3.633, 7.4], [-3.149, 5.441, 7.937], [-4.73, -2.726, 7.938], [-6.288, 0.004, 7.953], [-3.127, 0.011, 7.947], [-4.714, 2.722, 7.956], [-0.009, 0.002, 7.958], [-1.574, 2.725, 7.976], [-3.164, 5.414, 9.834], [-3.101, 0.027, 9.852], [-6.273, 0.006, 9.868], [-4.756, -2.717, 9.852], [-4.712, 2.724, 9.866], [-0.03, -0.001, 9.872], [-1.574, 2.725, 9.903], [-4.77, 4.549, 10.494], [-4.669, -0.89, 10.456], [-6.302, 1.814, 10.531], [-6.29, -3.642, 10.585], [-1.57, -0.964, 10.554], [-1.576, 4.578, 10.554], [-3.155, 1.824, 10.62], [-3.196, -1.403, 12.578], [-1.473, 3.069, 12.635], [-6.323, 3.083, 12.649], [-1.877, 6.15, 12.776], [-3.87, 1.464, 13.03], [-5.784, -0.501, 13.146], [-3.902, 4.234, 13.25], [-1.243, 0.456, 13.381], [-5.365, -2.962, 14.212], [-6.541, 1.972, 15.072], [-1.72, 2.952, 15.327], [-3.257, -1.558, 15.276], [-1.239, 0.124, 16.26], [-5.944, -0.638, 15.954], [-4.44, 3.84, 15.924], [-5.402, -3.571, 16.819], [-3.833, 1.131, 16.649], [-2.222, 5.559, 16.841], [-3.072, -1.852, 17.996], [-1.556, 2.59, 18.178], [-6.382, 1.826, 17.907], [-1.074, -0.051, 19.069], [-5.826, -0.94, 18.707], [-4.24, 3.599, 18.772], [-5.06, -3.531, 19.422], [-3.752, 0.869, 19.305], [-2.072, 5.266, 19.551], [-3.419, -1.763, 20.788], [-2.278, 2.872, 20.996], [-6.193, 1.412, 20.819]]}, "structure_relaxed_in_r2scan": {"lattice_angstrom": [[-1.573, 8.172, 0.0], [-6.291, -5.448, 0.0], [0.788, -0.228, 36.49]], "species": ["Pd", "Pd", "Pd", "In", "Pd", "In", "Pd", "Pd", "In", "In", "In", "In", "N", "N", "N", "N", "N", "N", "N", "Ga", "Ga", "Ga", "Ga", "Ga", "Ga", "Ga", "N", "N", "N", "N", "N", "N", "N", "Al", "Al", "Al", "Al", "Al", "Al", "Al", "N", "N", "N", "N", "N", "N", "N", "Ga", "Ga", "Ga", "Ga", "Ga", "Ga", "Ga", "N", "N", "N", "N", "N", "N", "N", "Al", "Al", "Al", "Al", "Al", "Al", "Al", "N", "N", "N", "N", "N", "N", "N", "Ga", "Ga", "Ga", "Ga", "Ga", "Ga", "Ga", "N", "N", "N", "N", "N", "N", "N", "Al", "Al", "Al", "Al", "Al", "Al", "Al", "N", "N", "N", "N", "N", "N", "N", "Ga", "Ga", "Ga", "Ga", "Ga", "Ga", "Ga", "N", "N", "N", "N", "N", "N", "N", "Al", "Al", "Al", "Al", "Al", "Al", "Al", "N", "N", "N", "N", "N", "N", "N", "Ga", "Ga", "Ga", "Ga", "Ga", "Ga", "Ga", "Pd", "Pd", "Pd", "Pd", "Pd", "In", "In", "In", "Pd", "In", "In", "In", "Pd", "Pd", "Pd", "In", "In", "In", "Pd", "Pd", "Pd", "In", "In", "In", "Pd", "Pd", "Pd", "In", "In", "In"], "cartesian_positions_angstrom": [[-1.775, -1.018, -14.773], [-6.908, -1.144, -15.087], [-5.641, 3.964, -14.82], [-6.921, -3.965, -14.754], [-4.612, 0.875, -14.43], [-3.08, 5.443, -12.689], [-1.405, 7.927, -12.775], [-1.742, 2.94, -12.744], [-5.161, -2.991, -12.593], [-4.682, 2.77, -12.589], [-6.358, -0.036, -12.639], [-2.722, 0.262, -12.605], [-1.557, 8.162, -10.532], [-4.737, -2.725, -10.493], [-1.591, 2.73, -10.525], [-4.721, 2.73, -10.443], [-3.114, 0.009, -10.492], [-6.282, -0.005, -10.469], [-3.157, 5.453, -10.471], [-6.333, -3.655, -9.87], [-4.724, 4.554, -9.84], [-1.537, -0.907, -9.854], [-4.7, -0.902, -9.874], [-6.308, 1.821, -9.853], [-1.58, 4.524, -9.859], [-3.132, 1.832, -9.839], [-6.297, -3.634, -7.89], [-4.709, -0.909, -7.899], [-4.723, 4.544, -7.877], [-6.291, 1.815, -7.878], [-3.145, 1.817, -7.874], [-1.566, -0.906, -7.879], [-1.572, 4.537, -7.882], [-3.144, 5.45, -7.319], [-4.724, -2.722, -7.323], [0.002, -0.0, -7.314], [-6.287, -0.002, -7.326], [-1.572, 2.724, -7.313], [-3.141, -0.002, -7.318], [-4.721, 2.724, -7.317], [-4.72, -2.723, -5.423], [-6.289, -0.002, -5.424], [-3.145, -0.001, -5.42], [-4.718, 2.724, -5.418], [0.001, 0.001, -5.416], [-1.572, 2.723, -5.417], [-3.145, 5.448, -5.42], [-6.29, -3.632, -4.761], [-1.572, 4.541, -4.764], [-4.718, -0.908, -4.763], [-6.29, 1.814, -4.764], [-1.572, -0.908, -4.763], [-3.146, 1.816, -4.763], [-4.719, 4.541, -4.764], [-6.291, -3.632, -2.798], [-1.573, 4.54, -2.798], [-4.718, -0.908, -2.798], [-6.291, 1.816, -2.798], [-1.573, -0.908, -2.798], [-3.145, 1.816, -2.798], [-4.718, 4.54, -2.798], [-4.718, -2.724, -2.226], [-6.291, 0.0, -2.226], [-3.145, 0.0, -2.226], [-4.718, 2.724, -2.226], [0.0, 0.0, -2.226], [-1.573, 2.724, -2.226], [-3.145, 5.448, -2.226], [-4.718, -2.724, -0.334], [-6.291, 0.0, -0.334], [-3.145, 0.0, -0.334], [-4.718, 2.724, -0.334], [0.0, 0.0, -0.334], [-1.573, 2.724, -0.334], [-3.145, 5.448, -0.334], [-6.291, -3.632, 0.334], [-1.573, 4.54, 0.334], [-4.718, -0.908, 0.334], [-6.291, 1.816, 0.334], [-1.573, -0.908, 0.334], [-3.145, 1.816, 0.334], [-4.718, 4.54, 0.334], [-6.291, -3.632, 2.3], [-1.573, 4.54, 2.3], [-4.718, -0.908, 2.3], [-6.291, 1.816, 2.3], [-1.573, -0.908, 2.3], [-3.145, 1.816, 2.3], [-4.718, 4.54, 2.3], [-4.718, -2.724, 2.872], [-6.291, 0.0, 2.872], [-3.145, 0.0, 2.872], [-4.718, 2.724, 2.872], [0.0, 0.0, 2.872], [-1.573, 2.724, 2.872], [-3.145, 5.448, 2.872], [-4.722, -2.724, 4.768], [-6.292, -0.002, 4.769], [-3.145, -0.001, 4.768], [-4.718, 2.721, 4.768], [-0.002, 0.001, 4.766], [-1.572, 2.724, 4.766], [-3.145, 5.443, 4.768], [-6.296, -3.632, 5.432], [-1.572, 4.535, 5.434], [-4.717, -0.908, 5.43], [-6.294, 1.815, 5.426], [-1.572, -0.912, 5.425], [-3.142, 1.816, 5.429], [-4.722, 4.538, 5.424], [-1.572, -0.918, 7.384], [-1.571, 4.533, 7.402], [-3.137, 1.818, 7.392], [-4.73, 4.536, 7.383], [-4.714, -0.907, 7.395], [-6.299, 1.816, 7.387], [-6.301, -3.631, 7.399], [-3.155, 5.436, 7.958], [-4.727, -2.726, 7.962], [-6.29, 0.002, 7.963], [-3.132, 0.001, 7.961], [-4.719, 2.717, 7.951], [-0.01, -0.001, 7.964], [-1.574, 2.724, 7.998], [-3.18, 5.41, 9.843], [-3.109, 0.015, 9.853], [-6.276, 0.008, 9.86], [-4.746, -2.718, 9.862], [-4.72, 2.707, 9.833], [-0.031, -0.002, 9.861], [-1.577, 2.727, 9.922], [-4.774, 4.513, 10.552], [-4.681, -0.892, 10.514], [-6.305, 1.818, 10.546], [-6.281, -3.646, 10.605], [-1.568, -0.961, 10.58], [-1.578, 4.595, 10.587], [-3.174, 1.815, 10.613], [-3.162, -1.333, 12.638], [-1.41, 3.066, 12.652], [-6.276, 3.197, 12.621], [-1.812, 6.209, 12.744], [-3.874, 1.552, 13.028], [-5.756, -0.486, 13.142], [-3.813, 4.307, 13.227], [-1.218, 0.475, 13.394], [-5.345, -2.929, 14.249], [-6.523, 1.962, 14.997], [-1.742, 2.955, 15.344], [-3.277, -1.533, 15.304], [-1.252, 0.113, 16.272], [-5.99, -0.617, 15.984], [-4.472, 3.814, 15.862], [-5.409, -3.605, 16.8], [-3.855, 1.152, 16.651], [-2.241, 5.568, 16.797], [-3.059, -1.889, 17.992], [-1.5, 2.563, 18.191], [-6.43, 1.857, 17.857], [-1.113, -0.069, 19.112], [-5.77, -0.948, 18.703], [-4.218, 3.604, 18.754], [-5.085, -3.596, 19.407], [-3.776, 0.918, 19.318], [-2.017, 5.292, 19.498], [-3.424, -1.788, 20.76], [-2.268, 2.901, 20.986], [-6.202, 1.403, 20.78]]}}, {"contact_face": "(111)", "contact_strains_percent": [4.0, 4.0], "area_angstrom2": 60.0, "formula": "Al28Ga35In20N63Pd20", "electron_barrier_eV": 1.63, "hole_barrier_eV": 2.55, "interface_energy_J_per_m2": 1.58, "rough_electron_barrier_at_the_opposite_face_eV": 2.54, "k_mesh": [4, 4, 1], "largest_force_eV_per_angstrom": 0.102, "relaxation_settled": true, "thickest_mixed_layer_angstrom": 0.0, "contact_atoms": 40, "contact_atoms_over_3.6_angstrom_from_the_semiconductors": 25, "structure_from_the_learned_potential": {"lattice_angstrom": [[-1.573, 8.172, 0.0], [-6.291, -5.448, 0.0], [-2.092, -2.189, 36.048]], "species": ["In", "In", "In", "Pd", "Pd", "Pd", "In", "In", "Pd", "Pd", "In", "In", "In", "N", "N", "N", "N", "N", "N", "N", "Ga", "Ga", "Ga", "Ga", "Ga", "Ga", "Ga", "N", "N", "N", "N", "N", "N", "N", "Al", "Al", "Al", "Al", "Al", "Al", "Al", "N", "N", "N", "N", "N", "N", "N", "Ga", "Ga", "Ga", "Ga", "Ga", "Ga", "Ga", "N", "N", "N", "N", "N", "N", "N", "Al", "Al", "Al", "Al", "Al", "Al", "Al", "N", "N", "N", "N", "N", "N", "N", "Ga", "Ga", "Ga", "Ga", "Ga", "Ga", "Ga", "N", "N", "N", "N", "N", "N", "N", "Al", "Al", "Al", "Al", "Al", "Al", "Al", "N", "N", "N", "N", "N", "N", "N", "Ga", "Ga", "Ga", "Ga", "Ga", "Ga", "Ga", "N", "N", "N", "N", "N", "N", "N", "Al", "Al", "Al", "Al", "Al", "Al", "Al", "N", "N", "N", "N", "N", "N", "N", "Ga", "Ga", "Ga", "Ga", "Ga", "Ga", "Ga", "Pd", "Pd", "Pd", "Pd", "Pd", "In", "In", "In", "Pd", "In", "In", "In", "Pd", "Pd", "Pd", "In", "In", "In", "Pd", "Pd", "Pd", "In", "In", "In", "Pd", "Pd", "Pd"], "cartesian_positions_angstrom": [[-6.073, 0.991, -15.356], [-4.14, 5.27, -15.244], [-1.327, 1.635, -15.216], [-1.557, 4.381, -14.872], [-4.389, -1.05, -14.594], [-6.332, 3.768, -14.492], [-5.291, -2.494, -12.602], [-4.626, 2.649, -12.704], [-6.157, 0.212, -12.732], [-1.731, 2.504, -12.702], [-1.636, 8.06, -12.66], [-2.592, 5.214, -12.57], [-3.102, 0.066, -12.624], [-4.748, -2.71, -10.513], [-6.289, 0.013, -10.534], [-4.722, 2.732, -10.51], [-1.578, 2.713, -10.522], [-3.129, 5.431, -10.496], [-7.861, 2.723, -10.476], [-3.139, -0.012, -10.459], [-4.734, 4.55, -9.896], [-6.286, 1.806, -9.863], [-6.315, -3.638, -9.841], [-4.736, -0.89, -9.853], [-1.532, 4.516, -9.845], [-3.139, 1.828, -9.851], [-1.564, -0.92, -9.839], [-4.722, 4.545, -7.919], [-6.293, -3.634, -7.884], [-4.721, -0.907, -7.89], [-1.567, 4.535, -7.887], [-6.289, 1.815, -7.892], [-3.147, 1.817, -7.888], [-1.571, -0.915, -7.887], [-3.147, -0.001, -7.321], [-4.72, 2.729, -7.328], [-3.147, 5.441, -7.325], [-7.86, 2.72, -7.318], [-6.289, 0.003, -7.313], [-4.718, -2.723, -7.323], [-1.574, 2.721, -7.31], [-4.717, -2.724, -5.429], [-6.292, 0.002, -5.421], [-3.147, -0.0, -5.426], [-4.72, 2.727, -5.431], [-0.001, -0.0, -5.425], [-1.574, 2.723, -5.42], [-3.148, 5.445, -5.43], [-6.29, -3.632, -4.76], [-1.574, 4.541, -4.76], [-4.719, -0.908, -4.761], [-6.291, 1.818, -4.76], [-1.574, -0.909, -4.762], [-3.149, 1.817, -4.761], [-4.719, 4.54, -4.76], [-6.291, -3.632, -2.798], [-1.573, 4.54, -2.798], [-4.718, -0.908, -2.798], [-6.291, 1.816, -2.798], [-1.573, -0.908, -2.798], [-3.145, 1.816, -2.798], [-4.718, 4.54, -2.798], [-4.718, -2.724, -2.226], [-6.291, 0.0, -2.226], [-3.145, 0.0, -2.226], [-4.718, 2.724, -2.226], [0.0, 0.0, -2.226], [-1.573, 2.724, -2.226], [-3.145, 5.448, -2.226], [-4.718, -2.724, -0.334], [-6.291, 0.0, -0.334], [-3.145, 0.0, -0.334], [-4.718, 2.724, -0.334], [0.0, 0.0, -0.334], [-1.573, 2.724, -0.334], [-3.145, 5.448, -0.334], [-6.291, -3.632, 0.334], [-1.573, 4.54, 0.334], [-4.718, -0.908, 0.334], [-6.291, 1.816, 0.334], [-1.573, -0.908, 0.334], [-3.145, 1.816, 0.334], [-4.718, 4.54, 0.334], [-6.291, -3.632, 2.3], [-1.573, 4.54, 2.3], [-4.718, -0.908, 2.3], [-6.291, 1.816, 2.3], [-1.573, -0.908, 2.3], [-3.145, 1.816, 2.3], [-4.718, 4.54, 2.3], [-4.718, -2.724, 2.872], [-6.291, 0.0, 2.872], [-3.145, 0.0, 2.872], [-4.718, 2.724, 2.872], [0.0, 0.0, 2.872], [-1.573, 2.724, 2.872], [-3.145, 5.448, 2.872], [-4.718, -2.726, 4.769], [-6.291, 0.002, 4.773], [-3.146, 0.001, 4.774], [-4.719, 2.728, 4.771], [-0.003, -0.0, 4.772], [-1.571, 2.722, 4.773], [-3.151, 5.449, 4.771], [-6.287, -3.632, 5.425], [-1.578, 4.542, 5.416], [-4.718, -0.913, 5.42], [-6.29, 1.822, 5.423], [-1.573, -0.909, 5.427], [-3.148, 1.819, 5.421], [-4.72, 4.542, 5.434], [-4.716, -0.916, 7.394], [-1.579, 4.541, 7.386], [-6.289, 1.823, 7.398], [-4.721, 4.542, 7.41], [-6.283, -3.636, 7.403], [-3.146, 1.822, 7.399], [-1.574, -0.911, 7.41], [-6.292, 0.0, 7.916], [-3.153, 0.005, 7.933], [-7.864, 2.723, 7.955], [-1.562, 2.727, 7.928], [-4.719, 2.732, 7.972], [-3.149, 5.438, 7.97], [-4.715, -2.726, 7.986], [-6.297, 0.004, 9.8], [-3.169, 0.031, 9.848], [-1.598, 8.156, 9.883], [-1.533, 2.725, 9.836], [-3.148, 5.432, 9.883], [-4.717, 2.733, 9.884], [-4.715, -2.723, 9.906], [-1.627, -0.918, 10.483], [-3.113, 1.853, 10.494], [-6.284, -3.652, 10.563], [-6.283, 1.786, 10.536], [-4.755, -0.89, 10.54], [-1.551, 4.562, 10.542], [-4.72, 4.54, 10.66], [-1.835, 3.087, 12.568], [-3.3, -0.666, 12.642], [-6.842, 2.992, 12.684], [-6.274, -0.013, 12.672], [-4.386, 4.567, 13.169], [-4.276, 1.845, 13.179], [-2.409, 6.512, 13.249], [-5.339, -2.484, 13.318], [-1.27, 0.941, 14.239], [-1.52, 4.168, 15.001], [-3.351, -0.437, 15.334], [-6.356, 3.208, 15.303], [-5.334, -2.218, 16.233], [-2.134, 6.851, 16.044], [-3.615, 2.47, 15.772], [-4.283, 5.017, 16.754], [-5.918, 0.472, 16.89], [-1.173, 1.434, 16.875], [-1.733, 4.119, 17.785], [-3.492, -0.708, 18.107], [-6.639, 3.181, 18.055], [-5.531, -2.349, 19.039], [-2.322, 6.731, 18.8], [-3.897, 2.237, 18.518], [-4.385, 4.858, 19.497], [-5.995, 0.494, 19.626], [-1.567, 1.057, 19.483]]}, "structure_relaxed_in_r2scan": {"lattice_angstrom": [[-1.573, 8.172, 0.0], [-6.291, -5.448, 0.0], [-1.969, -2.262, 36.055]], "species": ["In", "In", "In", "Pd", "Pd", "Pd", "In", "In", "Pd", "Pd", "In", "In", "In", "N", "N", "N", "N", "N", "N", "N", "Ga", "Ga", "Ga", "Ga", "Ga", "Ga", "Ga", "N", "N", "N", "N", "N", "N", "N", "Al", "Al", "Al", "Al", "Al", "Al", "Al", "N", "N", "N", "N", "N", "N", "N", "Ga", "Ga", "Ga", "Ga", "Ga", "Ga", "Ga", "N", "N", "N", "N", "N", "N", "N", "Al", "Al", "Al", "Al", "Al", "Al", "Al", "N", "N", "N", "N", "N", "N", "N", "Ga", "Ga", "Ga", "Ga", "Ga", "Ga", "Ga", "N", "N", "N", "N", "N", "N", "N", "Al", "Al", "Al", "Al", "Al", "Al", "Al", "N", "N", "N", "N", "N", "N", "N", "Ga", "Ga", "Ga", "Ga", "Ga", "Ga", "Ga", "N", "N", "N", "N", "N", "N", "N", "Al", "Al", "Al", "Al", "Al", "Al", "Al", "N", "N", "N", "N", "N", "N", "N", "Ga", "Ga", "Ga", "Ga", "Ga", "Ga", "Ga", "Pd", "Pd", "Pd", "Pd", "Pd", "In", "In", "In", "Pd", "In", "In", "In", "Pd", "Pd", "Pd", "In", "In", "In", "Pd", "Pd", "Pd", "In", "In", "In", "Pd", "Pd", "Pd"], "cartesian_positions_angstrom": [[-6.177, 1.043, -15.364], [-4.202, 5.376, -15.263], [-1.354, 1.663, -15.246], [-1.669, 4.434, -14.907], [-4.468, -1.005, -14.594], [-6.299, 3.76, -14.471], [-5.278, -2.461, -12.573], [-4.618, 2.577, -12.708], [-6.198, 0.233, -12.748], [-1.704, 2.49, -12.728], [-1.626, 8.1, -12.628], [-2.594, 5.224, -12.553], [-3.029, 0.028, -12.648], [-4.742, -2.71, -10.494], [-6.287, 0.009, -10.524], [-4.715, 2.727, -10.509], [-1.57, 2.713, -10.518], [-3.124, 5.427, -10.484], [-7.854, 2.72, -10.451], [-3.132, -0.016, -10.464], [-4.731, 4.541, -9.895], [-6.279, 1.802, -9.86], [-6.31, -3.638, -9.833], [-4.727, -0.885, -9.852], [-1.528, 4.511, -9.841], [-3.132, 1.822, -9.861], [-1.563, -0.921, -9.833], [-4.718, 4.541, -7.912], [-6.29, -3.636, -7.873], [-4.717, -0.908, -7.882], [-1.563, 4.532, -7.878], [-6.282, 1.811, -7.884], [-3.141, 1.815, -7.888], [-1.567, -0.918, -7.876], [-3.143, -0.002, -7.318], [-4.715, 2.725, -7.326], [-3.144, 5.438, -7.321], [-7.856, 2.717, -7.315], [-6.284, -0.0, -7.309], [-4.713, -2.725, -7.321], [-1.571, 2.718, -7.307], [-4.714, -2.726, -5.424], [-6.289, -0.002, -5.416], [-3.143, -0.001, -5.422], [-4.715, 2.725, -5.426], [0.003, -0.003, -5.419], [-1.571, 2.721, -5.415], [-3.144, 5.443, -5.424], [-6.288, -3.634, -4.762], [-1.572, 4.538, -4.76], [-4.715, -0.91, -4.762], [-6.287, 1.816, -4.762], [-1.571, -0.911, -4.763], [-3.146, 1.814, -4.761], [-4.716, 4.538, -4.761], [-6.291, -3.632, -2.798], [-1.573, 4.54, -2.798], [-4.718, -0.908, -2.798], [-6.291, 1.816, -2.798], [-1.573, -0.908, -2.798], [-3.145, 1.816, -2.798], [-4.718, 4.54, -2.798], [-4.718, -2.724, -2.226], [-6.291, 0.0, -2.226], [-3.145, 0.0, -2.226], [-4.718, 2.724, -2.226], [0.0, 0.0, -2.226], [-1.573, 2.724, -2.226], [-3.145, 5.448, -2.226], [-4.718, -2.724, -0.334], [-6.291, 0.0, -0.334], [-3.145, 0.0, -0.334], [-4.718, 2.724, -0.334], [0.0, 0.0, -0.334], [-1.573, 2.724, -0.334], [-3.145, 5.448, -0.334], [-6.291, -3.632, 0.334], [-1.573, 4.54, 0.334], [-4.718, -0.908, 0.334], [-6.291, 1.816, 0.334], [-1.573, -0.908, 0.334], [-3.145, 1.816, 0.334], [-4.718, 4.54, 0.334], [-6.291, -3.632, 2.3], [-1.573, 4.54, 2.3], [-4.718, -0.908, 2.3], [-6.291, 1.816, 2.3], [-1.573, -0.908, 2.3], [-3.145, 1.816, 2.3], [-4.718, 4.54, 2.3], [-4.718, -2.724, 2.872], [-6.291, 0.0, 2.872], [-3.145, 0.0, 2.872], [-4.718, 2.724, 2.872], [0.0, 0.0, 2.872], [-1.573, 2.724, 2.872], [-3.145, 5.448, 2.872], [-4.718, -2.73, 4.768], [-6.292, -0.003, 4.773], [-3.146, -0.004, 4.773], [-4.718, 2.724, 4.77], [-0.003, -0.003, 4.771], [-1.572, 2.719, 4.771], [-3.15, 5.445, 4.77], [-6.288, -3.635, 5.426], [-1.579, 4.537, 5.419], [-4.718, -0.917, 5.422], [-6.291, 1.817, 5.422], [-1.573, -0.914, 5.428], [-3.148, 1.814, 5.424], [-4.72, 4.538, 5.433], [-4.719, -0.922, 7.391], [-1.583, 4.532, 7.385], [-6.294, 1.816, 7.39], [-4.723, 4.535, 7.403], [-6.285, -3.639, 7.397], [-3.149, 1.813, 7.395], [-1.576, -0.92, 7.402], [-6.297, -0.006, 7.923], [-3.152, -0.006, 7.943], [-7.868, 2.719, 7.959], [-1.568, 2.717, 7.942], [-4.723, 2.723, 7.975], [-3.152, 5.432, 7.979], [-4.716, -2.734, 7.989], [-6.304, -0.007, 9.802], [-3.162, 0.012, 9.847], [-1.604, 8.155, 9.869], [-1.544, 2.708, 9.843], [-3.155, 5.42, 9.886], [-4.727, 2.72, 9.873], [-4.713, -2.733, 9.903], [-1.618, -0.93, 10.523], [-3.13, 1.835, 10.525], [-6.283, -3.658, 10.576], [-6.302, 1.785, 10.547], [-4.754, -0.899, 10.538], [-1.562, 4.542, 10.55], [-4.723, 4.518, 10.683], [-1.836, 3.097, 12.623], [-3.349, -0.661, 12.667], [-6.825, 3.03, 12.698], [-6.323, -0.0, 12.688], [-4.344, 4.587, 13.19], [-4.301, 1.867, 13.139], [-2.428, 6.592, 13.24], [-5.335, -2.478, 13.325], [-1.253, 0.96, 14.276], [-1.511, 4.24, 14.997], [-3.372, -0.436, 15.328], [-6.324, 3.204, 15.324], [-5.366, -2.234, 16.253], [-2.125, 6.846, 16.083], [-3.614, 2.462, 15.737], [-4.252, 5.03, 16.728], [-5.896, 0.514, 16.932], [-1.208, 1.462, 16.868], [-1.674, 4.144, 17.781], [-3.534, -0.68, 18.083], [-6.721, 3.252, 18.065], [-5.529, -2.304, 19.089], [-2.315, 6.732, 18.85], [-3.88, 2.267, 18.505], [-4.356, 4.87, 19.454], [-5.943, 0.532, 19.662], [-1.543, 1.082, 19.453]]}}], "notes_on_the_results": {"notes": ["the search could add or remove atoms at the chemical potentials given, as if from a reservoir, and the interface energy includes what that gained; had the two crystals been their only source, with pure elements left over or the alloy's proportions shifted, the same cells would give 1.57 J/m², or less if those elements reacted in turn"]}, "run_times": ["structure search with the learned potential PET-MAD, 3 runs (166 to 173 atoms): 748 to 781 s each on 16 vCPUs (AMD EPYC).", "r²SCAN relaxation in our DFT code, 3 runs (166 to 173 atoms): 151 to 333 s each on 16 vCPUs (AMD EPYC).", "r²SCAN single point in our DFT code (173 atoms): 643 s on 16 vCPUs (AMD EPYC).", "r²SCAN single point in our DFT code, 2 runs (166 to 168 atoms): 173 to 250 s each on 16 vCPUs (AMD EPYC)."]}